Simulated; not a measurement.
{"formula": "Yb2Ti2O7", "space_group": "Fd-3m", "property": "relaxed structure and ground state", "method": {"name": "r²SCAN0", "program": "dft", "in_general": "The crystal is relaxed with density functional theory in a plane-wave PAW code, using r²SCAN0, a hybrid of r²SCAN with a quarter of exact exchange, with spin. DFT starts from a learned potential's guess (PET-MAD or PET-OMat) where that lies near the starting structure, and from the starting structure too where the guess goes far. A few collinear magnetic orders are tried wherever a moment survives, and the relaxation keeps the starting symmetry unless such an order lowers it. All this is at 0 K, for perfectly ordered crystals, without zero-point energy, spin–orbit coupling, a Hubbard U or long-range dispersion forces. Here r²SCAN relaxes each crystal first and searches its magnetic orders. r²SCAN0 then relaxes it again on a coarser k-mesh, and its energy is corrected to the usual mesh by the change that r²SCAN shows between the two. In HSE06, where we tested it, that leaves an error of about 2 meV per atom in an insulator, and up to 20 in a metal. Where both functionals give a crystal no moments and a gap of over 0.15 eV, and r²SCAN shows that the coarser mesh displaces its structure, that is corrected in the same way."}, "notes": ["Yb's 4f electrons are in the valence. Functionals often place such levels poorly, and we haven't tested r²SCAN0 on them."], "structure": {"origin_choice": 2, "cell": {"a": 9.964}, "sites": [["Yb", "16c", 0, 0, 0], ["Ti", "16d", 0.5, 0.5, 0.5], ["O", "8a", 0.125, 0.125, 0.125], ["O", "48f", 0.4189, 0.125, 0.125]], "relaxed_in": "r²SCAN0", "starting_structure": "a measured one from the Crystallography Open Database", "before_relaxation": {"space_group": "Fd-3m", "origin_choice": 2, "cell": {"a": 10.034}, "sites": [["Yb", "16c", 0, 0, 0], ["Ti", "16d", 0.5, 0.5, 0.5], ["O", "8a", 0.125, 0.125, 0.125], ["O", "48f", 0.419, 0.125, 0.125]]}}, "values": {"volume_Å3_per_atom": 11.24, "density_g_per_cm3": 7.44, "band_gap_eV": 5.6, "least_direct_gap_eV": 5.6, "magnetic_order": "ferromagnetic", "net_spin_moment_μB_per_formula_unit": 2.0, "largest_atomic_spin_moment_μB": 0.98}, "measured": ["Measured at 293 K: a = 10.034 Å (Uno et al., Journal of the Ceramic Society of Japan 126, 341, 2018; COD 1549366). The relaxed volume is 2.1% smaller. In the measured cell, the relaxed fractional coordinates put every atom within 0.01 Å of its measured place."], "notes_on_the_results": {"notes": ["Relaxed Yb₂Ti₂O₇: space group Fd-3m, 22 atoms in the primitive cell, 11.24 Å³ per atom, 7.44 g/cm³", "Neighbours: Yb has 8 O (2 at 2.16 and 6 at 2.44 Å, the nearest two 180° apart). Ti has 6 O at 1.94 Å [TiO₆ octahedron, angles 83 to 97°]. O1 has 4 Yb at 2.16 Å. O2 has 2 Ti at 1.94 Å (131° apart) and 2 Yb at 2.44 Å. The shortest Yb–Yb distance is 3.52 Å, Yb–Ti 3.52 Å and Ti–Ti 3.52 Å.", "Formation energy: −3.670 eV per atom, from fcc Yb (space group Fm-3m), ω-Ti (space group P6/mmm; r²SCAN0 puts this form 25 meV per atom lower than hcp Ti) and O₂ molecules.", "Magnetism: ferromagnetic, with a net moment of 2.00 μB per formula unit (μ₀M = 0.189 T). The moments within atomic spheres, whose radii are about 0.4 of each atom's shortest bond and so grow with it, are Yb 0.98 μB. r²SCAN searched the magnetic orders from six collinear starts, and its best with opposed spins was then relaxed in r²SCAN0 too. In r²SCAN0 that lies 0.1 meV per Yb above parallel spins, which is too little to rank them. In r²SCAN itself, the best order with opposed spins lies 0.7 meV per Yb above parallel spins.", "r²SCAN had relaxed the crystal to 11.42 Å³ per atom.", "Band gap (r²SCAN0): 5.60 eV, direct, at Γ. Both edges belong to the minority spin. On this structure r²SCAN's gap is 0.69 eV, and direct."]}, "run_times": {"this_calculation": ["r²SCAN single point, 9 runs: from 7 s (22 atoms, 4×4×4 k-mesh, light settings) to 6.0 min (44 atoms, 16 k-points, spin-polarised) on 4 vCPUs, summing to 12 min.", "r²SCAN single point, 5 runs (spin-polarised): from 28 s (44 atoms, 32 k-points, light settings) to 3.5 min (44 atoms, 108 k-points) on 16 vCPUs (AMD EPYC), summing to 7.3 min.", "r²SCAN relaxation (22 atoms, 4×4×4 k-mesh, spin-polarised, 6 steps): 52 s on 16 vCPUs (Intel Xeon).", "r²SCAN0 single point, 3 runs (22 atoms, spin-polarised): from 74 s (3×3×3 k-mesh) to 2.6 min (32 k-points) on 16 vCPUs, summing to 5.9 min.", "r²SCAN0 single point, 2 runs (44 atoms, 16 k-points, spin-polarised): 8.3 to 26 min each on 32 vCPUs.", "PBEsol+U single point, 2 runs (spin-polarised): 9 s (22 atoms, 2×2×2 k-mesh) and 48 s (44 atoms, 4 k-points) on 4 vCPUs (AMD EPYC).", "r²SCAN0 relaxation (22 atoms, 32 k-points, spin-polarised, 4 steps): 8.5 min on 16 vCPUs (Intel Xeon).", "r²SCAN0 relaxation (44 atoms, 16 k-points, spin-polarised, 4 steps): 47 min on 32 vCPUs (Intel Xeon).", "r²SCAN single point with band energies, 2 runs (22 atoms, 6×6×6 k-mesh, spin-polarised): 19 s (bands at 29 k-points) and 35 s (bands at 2 k-points) on 16 vCPUs.", "r²SCAN0 single point with band energies (22 atoms, 3×3×3 k-mesh, bands at 1 k-point, spin-polarised): 2.7 min on 16 vCPUs (Intel Xeon).", "Together these used 51 vCPU-hours."]}}